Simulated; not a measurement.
{"formula": "Ba2LuCu3O6", "space_group": "P4/mmm", "property": "refractive index and optical absorption", "method": {"name": "r²SCAN by independent particles, moved to HSE06's gap, without excitons, local fields, phonons or spin–orbit coupling", "program": "dft", "known_error": "We have no test on magnets, and in our tests on 54 other crystals with direct gaps over 1.2 eV, it missed the refractive index measured below the gap by 3% on average."}, "notes": ["r²SCAN puts lutetium's filled 4f level too high, so it may form the valence top here or mix into it, where a real crystal's doesn't.", "The onsets share the error of HSE06's gap. In our tests on nine magnetic oxides of copper, HSE06's gap was always wider than the measured one, by 1.4 eV on average.", "The remaining notes are on the crystal's structure and ground state.", "r²SCAN binds monovalent Cu in oxides too weakly against divalent Cu and the metal, by about 0.1 eV for each Cu atom in our test against measurement. So it makes Cu₂O unstable against CuO and Cu, though the real one is stable.", "r²SCAN can choose the wrong magnetic order, or give one to a crystal that really has none."], "caution": "Some of these results are doubtful; see the notes after them.", "structure": {"cell": {"a": 3.827, "c": 11.887}, "sites": [["Ba", "2g", 0, 0, 0.3048], ["Lu", "1a", 0, 0, 0], ["Cu", "1d", 0.5, 0.5, 0.5], ["Cu", "2h", 0.5, 0.5, 0.1315], ["O", "2h", 0.5, 0.5, 0.3488], ["O", "4i", 0, 0.5, 0.1172]], "relaxed_in": "r²SCAN", "starting_structure": "a measured one from the Crystallography Open Database"}, "values": {"refractive_index_at_long_wavelengths": 2.19, "electronic_permittivity": 4.79, "refractive_index_at_589_nm": 2.31, "refractive_index_at_589_nm_by_polarisation": {"across c": 2.44, "along c": 2.01}, "birefringence_at_long_wavelengths": 0.327, "birefringence_at_589_nm": 0.434, "abbe_number": null, "onset_of_direct_absorption_at_1_per_μm_eV": 3.12, "onset_above_band_gap_eV": 0.69, "onset_of_direct_absorption_at_10_per_μm_eV": 3.71, "direct_absorption_at_589_nm_per_μm": 0, "efficiency_of_an_ideal_solar_cell_0.5_μm_thick_by_direct_absorption_percent": 2.1}, "ground_state": {"method": "r²SCAN", "program": "dft", "energy_above_hull_meV_per_atom": 1, "magnetic_order": "antiferromagnetic"}, "notes_on_the_results": {"notes": ["Every transition is moved up by 2.41 eV, which makes the least direct gap 3.10 eV, as in HSE06. The band gap in HSE06 is 2.43 eV, and without phonons nothing is absorbed between the two.", "The transition across r²SCAN's least direct gap is forbidden or nearly so: its Kane energy 2|p|²/m is under 0.01 eV. The first transition at that point whose mean Kane energy is 1 eV or more lies 2.47 eV higher.", "Some polarisation reaches 1 per μm at 3.11 eV, and at 3.28 eV all of them do, a spread of 0.17 eV. By axis, it is first reached at 3.11 eV across c and 3.28 eV along c. In between, the strongest absorption falls back to 1.3 per μm, at 3.27 eV.", "Up to 10 eV, the mean ε₂, smoothed, has peaks of 11 at 3.8 eV, 4.2 at 5.9 eV and 3.2 at 7.0 eV.", "The mean index rises by 0.1118 from 656 to 486 nm, for an Abbe number of 11.7, which doesn't count, since with phonons the crystal would absorb some of that light across its indirect gap.", "Sunlight (AM1.5G) offers 7.0 mA/cm² above the band gap of 2.43 eV, of which a film 500 nm thick on a mirror, with no reflection at its front, absorbs 1.1 by direct transitions. With only the radiative loss of a perfect absorber with that gap, a film's efficiency would be 2.1%. With so indirect a gap a real film also absorbs with a phonon's help, as silicon does, and could be far more efficient. That is as uncertain as the absorption near the edge.", "The shift exceeds the gap that it corrects, so the strength of the absorption near the edge is uncertain. Where that absorption is strong, the index is uncertain too, even at long wavelengths. In a magnet one shift for all transitions is crude, and those within an ion's own shell, which colour many such crystals, are missing.", "The remaining notes are on the crystal's structure and ground state.", "Without a U, the gap in r²SCAN of a compound with moments on an open d shell can be several times too narrow."]}, "run_times": {"this_property": ["HSE06 single point with band energies (24 atoms, 18 k-points, bands at 4 k-points, spin-polarised): 76 s on 16 vCPUs (AMD EPYC).", "r²SCAN single point with independent-particle optics, 2 runs (24 atoms, 100 k-points, spin-polarised): 33 s (1 k-point for the optics, 62 empty bands) and 16 min (104 empty bands) on 16 vCPUs (AMD EPYC).", "Together these used 4.7 vCPU-hours."]}}